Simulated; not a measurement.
{"formula": "La5PtSe4", "space_group": "I4/mmm", "property": "optical response and colour of a metal", "method": {"name": "r²SCAN+rVV10", "program": "dft", "known_error": "In our tests on 21 metals, its reflectance near 633 nm missed the measured one by 4 percentage points in the median, but by 19 to 28 in copper, TiN and AuAl₂, and in an earlier test by 38 in VN."}, "notes": ["The spectrum is that of independent particles, without local fields or spin–orbit coupling. The free electrons' damping isn't calculated, but taken as 0.1 eV. The transitions between bands are smeared by 0.1 eV, and their lifetimes, which would smooth peaks and dips, are left out.", "A reflectance is a flat surface's at normal incidence, and the colour is that of its mirror reflection in daylight. They and ε are means over polarisations. The film is free-standing and has that mean ε, and the sunlight is AM1.5G. The sphere is far smaller than the wavelength, and a value for a range is a mean over photon energy. The dip is the lowest clear local minimum from 390 to 750 nm, and its place is only rough.", "r²SCAN+rVV10 misplaces the f levels of La, so the transitions from or to them are unreliable.", "The lowest plasmon is taken as the first energy at which ε₁ rises through zero with an ε₂ under 2, or under 5 if that zero is sharp. The strongest peak of energy loss can lie far higher. Over 8 eV ε₁ often grazes zero, so the plasmon can be many eV wide, and another zero could have counted. Its energy hasn't been tested against measurement."], "values": {"unscreened_plasma_energy_of_free_electrons_eV": 3.11, "least_unscreened_plasma_energy_over_polarisations_eV": 2.43, "polarisation_of_plasmon_and_onset": "across c", "lowest_plasmon_eV": 11.57, "interband_onset_eV": null, "reflectance_percent": {"450 nm": 19, "550 nm": 18, "633 nm": 27, "650 nm": 32}, "permittivity_at_633_nm": {"ε1": -0.35, "ε2": 3.2}, "dip_in_reflectance": {"wavelength_nm": 560, "reflectance_percent": 18}, "interband_ε2": {"0.5 eV": 56, "0.75 eV": 27, "1 eV": 14, "1.25 eV": 9.0, "1.5 eV": 5.9, "2 eV": 3.0, "3 eV": 3.5, "5 eV": 7.1}, "plasmonic_quality_−ε1/ε2_at_633_nm": 0.11, "colour_CIELAB": {"L*": 51, "a*": 7, "b*": 1, "C*": 7}, "sunlight_absorbed_by_an_opaque_piece_percent": 51, "daylight_through_a_10_nm_film_percent": 70, "width_of_hyperbolic_range_eV": 0.0, "absorption_of_a_small_sphere_in_water_um2_per_um3": {"400 to 700 nm": 22, "700 to 1350 nm": 17}, "mean_interband_ε2_from_800_to_2500_nm": 19}, "structure": {"cell": {"a": 4.299, "c": 30.331}, "sites": [["La", "2a", 0, 0, 0], ["La", "4e", 0, 0, 0.2018], ["La", "4e", 0, 0, 0.4025], ["Pt", "2b", 0, 0, 0.5], ["Se", "4e", 0, 0, 0.1012], ["Se", "4e", 0, 0, 0.3023]], "relaxed_in": "r²SCAN+rVV10", "starting_structure": "a calculated one from the Alexandria database"}, "ground_state": {"method": "r²SCAN+rVV10", "program": "dft", "energy_above_hull_meV_per_atom": 26, "magnetic_order": "none"}, "notes_on_the_results": {"notes": ["The free electrons' plasma energy is 3.11 eV (3.4 across c and 2.4 along c). The plasmon is given for light polarised across c, where the crystal conducts best. That polarisation's ε₁ first rises through zero at 2.04 eV, but with an ε₂ of 3.5 that is too damped to count as a plasmon. With such a loss a zero counts only if its width is under a fifth of its energy, and this one's width is 0.78 eV. The lowest zero that is sharp, or has little loss, is the plasmon at 11.57 eV. By axis, the lowest plasmons are: none under 8 eV (a zero at 2.04 eV is too damped) across c and 1.93 eV along c.", "Up to 8 eV, the mean ε₂ of the transitions between bands has local peaks of 6.4 at 3.6 eV and 9.3 at 6.0 eV. For light polarised across c, the ε₂ of the transitions between bands is already over 1 at 0.3 eV, the lowest energy that is looked at, so no onset is given. A clear window, in which it stays under 1 just above the plasmon, is looked for only where the plasmon lies under 5 eV.", "At 633 nm, by axis, ε is −0.72 + 3.7i across c and 0.39 + 2.2i along c. Depending on the polarisation, it reflects 32% across c and 17% along c, a contrast of 15 points.", "Between 0.5 and 5 eV, a small sphere of it in water absorbs with its most prominent peak at 1.76 eV, where its cross-section for each volume is 51 μm² per μm³ and ε is −2.5 + 2.9i for the polarisation that absorbs most. The sphere's plasmon needs ε₁ near −3.5 and a small ε₂.", "From 6.64 eV to 7.13 eV, ε₁ is negative for one polarisation and positive for another, and that is the widest of several such stretches. But to count as hyperbolic it has to be larger in size than ε₂ in both, and no such range is 0.05 eV wide. Within that stretch it comes nearest at 6.87 eV, where ε is 0.52 + 6.3i across c and −0.51 + 6.4i along c."]}, "run_times": {"this_property": ["r²SCAN+rVV10 single point with independent-particle optics (10 atoms, 200 k-points, 212 bands, k·p interpolation between the k-points): 2.3 min on 4 vCPUs (AMD EPYC)."]}}